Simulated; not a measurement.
{"property": "core-level binding energies and their shifts (XPS)", "surface": "amorphous SiO₂ with 2.1 OSiMe₃ and 2.1 OH per nm²", "species": "EtCOOH (propionic acid), after a reaction on the surface. It has become C4H9O2 (with CH3 from the slab, bonded to the surface's Si). Within the slab 1 Si–C bond opened.", "structure_from": "r²SCAN+rVV10 in our DFT code relaxed it, after a search with a learned potential. That search was for the whole adsorbate and met this product on the way, so other products may lie lower, and the barrier to it wasn't calculated. In that functional it lies at -1.23 eV from the clean slab and the free adsorbate.", "series": ["Core levels of the products of the adsorption of the carboxylic acids, RCOOH, on amorphous SiO₂ with 2.1 OSiMe₃ and 2.1 OH per nm², changing the group R", "Core levels of the products of the adsorption of ethyl compounds, EtX, on amorphous SiO₂ with 2.1 OSiMe₃ and 2.1 OH per nm², changing the head group X", "Core levels of the products of the adsorption of EtCOOH on amorphous SiO₂, changing how the surface is ended"], "slab": "The slab was cut from a glass that the learned potential PET-MAD-S 1.6 quenched from the melt, and that r²SCAN+rVV10 relaxed to zero stress. Its lower part is held, and the cut bonds there are capped with H or OH. That potential chose which silanols to condense, and annealed the top, and r²SCAN+rVV10 then chose among several forms. SiMe₃ took the place of H in half of the silanols. Here its cell has 62 O, 32 Si, 42 H and 12 C in all, on 1.45 nm², which makes 0.69 of the added species per nm². This is one patch of 1.5 nm² of one glass, whose sites differ from each other and from other patches'. It has strained small rings, and hollows about 5 Å deep. The clean face is metastable, as a rearranged form of a slab of 137 atoms lies about 0.1 eV lower in r²SCAN+rVV10.", "definition": "A binding energy is the energy that takes one electron out of that atom's core shell, with the other electrons relaxed and the nuclei held, as in the main line of an X-ray photoelectron spectrum (XPS). It counts from the clean face's vacuum level, with the substrate's own lines held where they are on the clean face, as spectra are aligned in practice. A measured spectrum counts from the sample's Fermi level, and so lies several eV lower, so it's the distances between the lines here, the substrate's included, that compare with one. A shift is this line less the other, so that a positive one is a higher binding energy. Its initial-state part is the change in the depth of the shell's Kohn–Sham level without a hole, and its final-state part is the rest, which is negative where the hole is better screened. Satellites, multiplets and vibrations are left out.", "method": "Plane-wave PAW DFT in VASP 6.6.1, in r²SCAN, HSE06 and PBEsol, all on that one structure, with a cutoff of 450 eV, real-space projectors, Gaussian smearing of 0.05 eV, the Γ point, and the Coulomb kernel cut off across the vacuum. The PAW files are O, Si_GW, H and C. Each energy is the difference of two self-consistent total energies, with and without the hole (ΔSCF). The hole is spherical and has no spin, and the rest of the core is frozen. The runs have no spin. The electron leaves the slab. Our own classical correction turns the thin slab, with a hole in every cell, into a thick solid with one hole. It treats the hole as a charge in a layered dielectric (after Komsa and Pasquarello, Phys. Rev. Lett. 110, 095505, 2013), whose permittivity is the slab's own answer to a field in r²SCAN. With a hole the bands' fillings are held, with few or no empty bands, so VASP's warnings of too few bands and of their order are expected. The energy is minimised until a step gains under 3 meV, or for at most 16 steps (twice, if those still gain over 30), in PBEsol from the ground state's orbitals, and then in each other functional from the last one's. That aims at the state which grows out of the ground state, though where the hole pulls an empty level down, electrons can drift into it. Charges are Bader's, from critic2, and count the hole's own. They're only a rough guide to a shift, since a hole makes its atom's basin swell, and the border between two atoms of one element moves easily. So a species' gain of Bader electrons overstates what the hole draws from the slab, most of all where its atom is bonded to the surface. A bond here is a distance within about 0.4 Å of the sum of two covalent radii.", "scale": "The calculation gives only differences, so each functional is made to match one measured line of each element, which no shift depends on: O 1s at 539.9 eV in H2O gas (as given by Ozaki et al., 2016); C 1s at 290.84 eV in CH4 gas (as given by Wang and Chong, 2025); Si 2p3/2 at 107.1 eV in SiH4 gas (our estimate from the 107.3 eV that Ozaki et al., 2016 give for Si 2p, which we take for the doublet's centre).", "known_errors": "Our lab check was on OH, water and small molecules on oxides, half of them on TiO₂. r²SCAN missed 14 measured shifts between two lines of one element in one sample by 0.30 eV on average, or 11% of their mean size (HSE06 by 0.31 eV and PBEsol by 0.29 eV), and by 1.1 at most, and had the right sign in 14 of the 14 of 0.2 eV or more. It missed 4 distances between lines of unlike elements by 0.34 eV on average, or 0.16% (HSE06 by 0.26 eV and PBEsol by 0.53 eV), and by 0.5 at most. That met our own marks. It had no case like this one, with such a species on this sort of substrate, so these values' errors may be larger. On the molecules by which we chose the PAW files, r²SCAN's shifts differed on average from those of all-electron PySCF, whose whole core relaxes, by 0.03 eV for O (2%; 8 molecules; 0.05 eV in the final-state part alone), 0.05 eV for C (1%; 10 molecules; 0.03 eV in the final-state part alone) and 0.18 eV for Si (7%; 6 molecules; 0.11 eV in the final-state part alone). In tests on a few insulators and semiconductors, a line moved by 0.03 eV on average and 0.16 at most with the holes twice as far apart, at the same coverage (21 holes, in PBEsol); by 0.03 eV on average and 0.10 at most with a thicker slab (9 holes, in PBEsol); by 0.01 eV on average and 0.08 at most with a finer k-mesh (15 holes, in PBEsol); by 0.03 eV on average and 0.13 at most with a cutoff of 600 eV and exact projectors (9 holes, in r²SCAN). Between our thin slabs of one compound, the distance of the substrate's own lines from each other varies by up to about 0.4 eV (0.7 in SrTiO₃). No shift of a surface species from a free molecule was checked against measurements, and such a one also has the error of the face's vacuum level. The lines are for this coverage, and include the field of the species in the other cells. In three PBEsol tests outside metals, a quarter of the coverage moved a line by 0.14 to 0.37 eV, or 14 to 27% of the species' change to the vacuum level. A line also depends on its structure: bonds 0.02 Å shorter moved one molecule's Hf 4f by 0.22 eV.", "substrate": {"about": "Its own lines are of a hole on one atom near the clean slab's middle, which is only 7 Å under its outermost atoms, moved by their initial-state shifts to the mean of that element's atoms there.", "binding_energy_eV": {"Si 2p3/2": {"r²SCAN": 108.38, "HSE06": 108.42, "PBEsol": 108.13}, "O 1s": {"r²SCAN": 537.58, "HSE06": 537.54, "PBEsol": 537.54}}, "standard_deviation_of_those_atoms'_levels_in_r²SCAN_eV": {"Si": 0.18, "O": 0.16}, "electronic_permittivity_in_the_slab's_middle_in_r²SCAN": 2.3, "change_of_the_vacuum_level_from_the_clean_face's_in_r²SCAN_eV": 0.13}, "lines": [{"line": "O 1s", "atom": "O1", "which_is": "O in C3H6O2, bonded to C, and to Si of the surface", "atoms_like_it_with_itself": 1, "bond_lengths_ang": {"C": [1.42], "surface Si": [1.64]}, "height_over_the_clean_face's_outermost_heavy_atom_ang": -0.2, "binding_energy_eV": {"r²SCAN": 536.56, "HSE06": 536.53, "PBEsol": 536.59}, "shifts": [{"from": "the substrate's own line", "eV": {"r²SCAN": -1.03, "HSE06": -1.01, "PBEsol": -0.95}, "initial-state_part_in_r²SCAN_eV": -0.99, "final-state_part_in_r²SCAN_eV": -0.04}, {"from": "free EtCOOH's O bonded to C", "eV": {"HSE06": -1.53, "PBEsol": -1.53}, "initial-state_part_in_r²SCAN_eV": -0.32, "final-state_part_in_r²SCAN_eV": -1.18}], "in_r²SCAN": {"bader_charge_without_and_with_the_hole_e": [-1.4, -0.8], "species'_gain_of_bader_electrons_with_the_hole": 0.31, "correction_for_the_hole's_images_already_included_eV": 2.53}}, {"line": "C 1s", "atom": "C2", "which_is": "C in C3H6O2, bonded to 2 O and C, and to C of the surface", "atoms_like_it_with_itself": 1, "bond_lengths_ang": {"O": [1.42, 1.42], "C": [1.53], "surface C": [1.52]}, "height_over_the_clean_face's_outermost_heavy_atom_ang": -0.1, "binding_energy_eV": {"r²SCAN": 292.62, "HSE06": 292.73, "PBEsol": 292.59}, "shifts": [{"from": "free EtCOOH's C bonded to 2 O and C", "eV": {"r²SCAN": -2.35, "HSE06": -2.47, "PBEsol": -2.28}, "initial-state_part_in_r²SCAN_eV": -0.86, "final-state_part_in_r²SCAN_eV": -1.49}], "in_r²SCAN": {"bader_charge_without_and_with_the_hole_e": [1.05, -0.06], "species'_gain_of_bader_electrons_with_the_hole": 0.65, "correction_for_the_hole's_images_already_included_eV": 2.56}}, {"line": "O 1s", "atom": "O3", "which_is": "O in C3H6O2, bonded to H and C", "atoms_like_it_with_itself": 1, "bond_lengths_ang": {"H": [0.97], "C": [1.42]}, "hydrogen_bonds": ["donated to O, 2.10 Å from the H"], "height_over_the_clean_face's_outermost_heavy_atom_ang": -1.3, "binding_energy_eV": {"r²SCAN": 537.35, "HSE06": 537.35, "PBEsol": 537.32}, "shifts": [{"from": "the substrate's own line", "eV": {"r²SCAN": -0.23, "HSE06": -0.19, "PBEsol": -0.22}, "initial-state_part_in_r²SCAN_eV": -0.58, "final-state_part_in_r²SCAN_eV": 0.35}, {"from": "free EtCOOH's O bonded to H and C", "eV": {"r²SCAN": -2.66, "HSE06": -2.67, "PBEsol": -2.69}, "initial-state_part_in_r²SCAN_eV": -1.49, "final-state_part_in_r²SCAN_eV": -1.17}], "in_r²SCAN": {"bader_charge_without_and_with_the_hole_e": [-1.17, -0.78], "species'_gain_of_bader_electrons_with_the_hole": 0.27, "correction_for_the_hole's_images_already_included_eV": 2.49}}, {"line": "C 1s", "atom": "C4", "which_is": "C in C3H6O2, bonded to 2 H and 2 C", "atoms_like_it_with_itself": 1, "bond_lengths_ang": {"H": [1.09, 1.09], "C": [1.52, 1.53]}, "height_over_the_clean_face's_outermost_heavy_atom_ang": 0.1, "binding_energy_eV": {"r²SCAN": 289.58, "HSE06": 289.61, "PBEsol": 289.59}, "shifts": [{"from": "free EtCOOH's C bonded to 2 H and 2 C", "eV": {"r²SCAN": -1.85, "HSE06": -1.86, "PBEsol": -1.87}, "initial-state_part_in_r²SCAN_eV": -0.89, "final-state_part_in_r²SCAN_eV": -0.96}], "in_r²SCAN": {"bader_charge_without_and_with_the_hole_e": [0.07, -1.07], "species'_gain_of_bader_electrons_with_the_hole": 0.23, "correction_for_the_hole's_images_already_included_eV": 2.58}}, {"line": "C 1s", "atom": "C5", "which_is": "C in C3H6O2, bonded to 3 H and C", "atoms_like_it_with_itself": 1, "bond_lengths_ang": {"H": [1.09, 1.09, 1.09], "C": [1.52]}, "height_over_the_clean_face's_outermost_heavy_atom_ang": 1.4, "binding_energy_eV": {"r²SCAN": 289.72, "HSE06": 289.73, "PBEsol": 289.69}, "shifts": [{"from": "free EtCOOH's C bonded to 3 H and C", "eV": {"r²SCAN": -1.22, "HSE06": -1.23, "PBEsol": -1.26}, "initial-state_part_in_r²SCAN_eV": -0.4, "final-state_part_in_r²SCAN_eV": -0.82}], "in_r²SCAN": {"bader_charge_without_and_with_the_hole_e": [-0.03, -1.1], "species'_gain_of_bader_electrons_with_the_hole": 0.11, "correction_for_the_hole's_images_already_included_eV": 2.68}}, {"line": "Si 2p3/2", "atom": "Si6", "which_is": "surface Si bonded to O and 2 C, and to O of the species", "atoms_like_it_with_itself": 1, "bond_lengths_ang": {"O": [1.65], "C": [1.85, 1.85], "species O": [1.64]}, "height_over_the_clean_face's_outermost_heavy_atom_ang": -1.2, "binding_energy_eV": {"r²SCAN": 106.21, "HSE06": 106.23, "PBEsol": 106.09}, "shifts": [{"from": "the substrate's own line", "eV": {"r²SCAN": -2.17, "HSE06": -2.19, "PBEsol": -2.04}, "initial-state_part_in_r²SCAN_eV": -1.96, "final-state_part_in_r²SCAN_eV": -0.21}], "in_r²SCAN": {"bader_charge_without_and_with_the_hole_e": [3.01, 2.58], "correction_for_the_hole's_images_already_included_eV": 2.47}}, {"line": "C 1s", "atom": "C7", "which_is": "surface C bonded to 3 H, and to C of the species", "atoms_like_it_with_itself": 1, "bond_lengths_ang": {"H": [1.09, 1.09, 1.09], "species C": [1.52]}, "height_over_the_clean_face's_outermost_heavy_atom_ang": 1.0, "binding_energy_eV": {"r²SCAN": 289.68, "HSE06": 289.69, "PBEsol": 289.65}, "in_r²SCAN": {"bader_charge_without_and_with_the_hole_e": [0.02, -1.14], "correction_for_the_hole's_images_already_included_eV": 2.64}}], "agreement_of_the_functionals": {"shifts_whose_sign_they_agree_on": 8, "shifts_whose_sign_they_disagree_on": 0, "their_mean_span": "0.07 eV, or 4% of the shifts' mean size"}, "clean_face's_top_atoms'_binding_energies_in_r²SCAN_eV": ["C bonded to 3 H and Si, 0.3 Å deep: 289.12", "Si bonded to O and 3 C, 1.4 Å deep: 105.89", "O bonded to H and Si, 3.2 Å deep: 537.10", "O bonded to H and Si, 3.8 Å deep: 538.13", "O bonded to 2 Si, 4.9 Å deep: 537.47", "Si bonded to 4 O, 3.9 Å deep: 107.62", "Si bonded to 4 O, 4.1 Å deep: 108.18"], "structure": {"about": "In Å, with z along the outward normal. The atoms with lines are numbered, and the rest of the species and the slab's nearest atoms follow.", "cell_ang": [[12.048, 0.0, 0.0], [-0.184, 12.041, 0.0], [0.0, 0.0, 25.0]], "atoms": ["O1 0.00 0.00 0.00", "C2 1.29 0.61 0.08", "O3 1.99 0.42 -1.14", "C4 1.07 2.10 0.33", "C5 0.29 2.41 1.61", "Si6 -0.48 -1.24 -0.97", "C7 2.11 -0.08 1.15", "H 0.09 3.48 1.68", "H -0.66 1.88 1.61", "H 0.85 2.12 2.50", "H 0.52 2.49 -0.53", "H 2.05 2.58 0.34", "H 1.53 0.95 -1.80", "H 1.56 -0.10 2.09", "H 2.31 -1.11 0.85", "H 3.06 0.44 1.29", "O -0.67 -0.71 -2.52", "C -2.12 -1.74 -0.28", "C 0.75 -2.62 -1.07", "O 0.00 1.78 -2.99", "H -2.81 -0.89 -0.30", "H 0.39 -3.39 -1.76", "H 1.70 -2.24 -1.46", "H -2.02 -2.06 0.76", "H -2.57 -2.54 -0.85", "H 0.93 -3.08 -0.10", "H 0.97 5.10 0.00", "H -1.88 3.63 -0.53", "H 3.59 -1.28 -2.54", "Si 0.98 2.47 -4.08", "H 1.21 4.99 -1.74", "O 1.79 1.20 -4.72", "H -1.58 3.65 -2.26", "Si -0.94 0.51 -3.50", "O 2.09 3.50 -3.54", "C 0.77 5.60 -0.95", "C -1.97 4.24 -1.43"]}, "run_times": ["the ground state of a slab in VASP, in PBEsol and then r²SCAN and then HSE06, with its answer to a field (148 atoms): 1,101 s on 16 vCPUs (Intel Xeon).", "a core hole of a slab in VASP, in PBEsol and then r²SCAN and then HSE06, 7 runs (148 atoms): 550 to 946 s each on 16 vCPUs (AMD EPYC, Intel Xeon)."]}